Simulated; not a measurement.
{"formula": "Sc2HfNi4Ge2Si2", "space_group": "Immm", "property": "Bader charges", "method": {"name": "r²SCAN, with Bader's analysis of the density", "program": "our DFT code", "known_error": "In our tests on over 100 crystals, our DFT code's and VASP's mean charges of an element differed by 0.01 e in the median, and by about 0.3 e at most, in perchlorates, where our DFT code's match a calculation with all the electrons."}, "notes": ["A Bader charge is not an oxidation state: in a salt it's usually smaller, and in an alloy it also counts how the atoms share the space.", "Our own script averages the atoms' charges, and gives any maximum of the density on a bond between two like atoms of a non-metal or metalloid to those atoms.", "Electrons between the atoms, as in an electride, count as an atom's unless the density has a maximum there.", "The values leave out spin–orbit coupling."], "values": {"mean_charges_e": {"Sc": 1.57, "Hf": 1.61, "Ni": -0.53, "Ge": -1.13, "Si": -0.19}, "mean_basin_volumes_Å3": {"Sc": 10.2, "Hf": 14.3, "Ni": 13.4, "Ge": 20.4, "Si": 14.2}}, "structure": {"cell": {"a": 3.826, "b": 6.454, "c": 12.75}, "sites": [["Sc", "4i", 0, 0, 0.3723], ["Hf", "2b", 0, 0.5, 0.5], ["Ni", "8l", 0, 0.1962, 0.1815], ["Ge", "4g", 0, 0.2989, 0], ["Si", "4j", 0.5, 0, 0.2175]], "relaxed_in": "r²SCAN", "starting_structure": "a calculated one from the Open Quantum Materials Database"}, "ground_state": {"method": "r²SCAN", "program": "our DFT code", "energy_above_hull_meV_per_atom": 12, "magnetic_order": "none"}, "run_times": {"this_property": ["Our DFT code, r²SCAN single point with Bader charges (11 atoms, 648 k-points): 17 s on 16 vCPUs (AMD EPYC)."]}}